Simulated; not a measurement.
{"formula": "V3Cu2N", "space_group": "P4_132", "property": "relaxed structure and formation energy", "method": {"name": "r²SCAN", "program": "dft", "known_error": "On alloys and other crystals with few anions or none in our tests, it missed measured formation enthalpies by 0.05 eV per atom and volumes by 1.5% on average. Its competing phases and elements may have used any of our builds. Put on one zero, their energies agreed within 0.13 meV per atom in nine of ten, but about one magnetic run in fifty ended in another state."}, "notes": ["A learned potential took the relaxation's first steps, and DFT finished it. No distortion of lower symmetry was looked for, except any that an order of spins or orbitals brings, so the crystal may be unstable against one.", "The hull is built from a list of measured and predicted phases of these elements, in the same method. Most of those were relaxed by a learned potential and then loosely by DFT, which in a few left the potential's cell as it was.", "In our tests the cohesive energies of 22 transition metals missed by 0.4 eV per atom on average, and a compound carries its elements' errors in proportion.", "The states at the Fermi level are averaged over about 0.1 eV.", "The formation energy is relative to bcc V, fcc Cu and N₂ molecules.", "Our list of phases has no other structure of this formula, so none was compared."], "values": {"formation_energy_eV_per_atom": -0.513, "energy_above_hull_meV_per_atom": 39, "cohesive_energy_eV_per_atom": 4.94, "band_gap_eV": 0.0, "states_at_fermi_level_per_eV_per_atom": 0.83, "unenhanced_sommerfeld_coefficient_mJ_per_K2_per_mol_of_atoms": 1.97, "density_g_per_cm3": 7.33, "volume_Å3_per_atom": 11.09, "magnetic_order": "none", "dimensions_of_bonding": 3, "is_polar": false, "nearest_neighbours_Å": {"V–N": 2.0, "Cu–Cu": 2.37}, "neighbours": {"V": "2 N at 2.00 Å (159° apart), 6 V (2 at 2.60 and 4 at 2.75 Å) and 6 Cu (2 at 2.66, 2 at 2.67 and 2 at 2.76 Å)", "Cu": "3 Cu at 2.37 Å and 9 V (3 at 2.66, 3 at 2.67 and 3 at 2.76 Å)", "N": "6 V at 2.00 Å"}, "lowest_mixture_of_other_formulas": [{"formula": "V2N", "space_group": "P-31m", "share_of_atoms": 0.417, "formation_energy_eV_per_atom": -1.094, "structure_is_from": "the Materials Project"}, {"formula": "Cu", "share_of_atoms": 0.333}, {"formula": "V8N", "space_group": "P4_2/mnm", "share_of_atoms": 0.25, "formation_energy_eV_per_atom": -0.387, "structure_is_from": "the Materials Project"}], "energy_above_that_mixture_meV_per_atom": 39}, "structure": {"cell": {"a": 6.433}, "sites": [["V", "12d", 0.125, 0.2102, 0.4602], ["Cu", "8c", 0.0722, 0.0722, 0.0722], ["N", "4a", 0.375, 0.375, 0.375]], "relaxed_in": "r²SCAN", "before_relaxation": {"source": "a calculated one from the Alexandria database", "space_group": "P4_132", "cell": {"a": 6.483}, "sites": [["V", "12d", 0.125, 0.2101, 0.4601], ["Cu", "8c", 0.0715, 0.0715, 0.0715], ["N", "4a", 0.375, 0.375, 0.375]]}}, "notes_on_the_results": {"notes": ["No lower state came from starting with parallel or opposed spins."]}, "run_times": {"relaxation_and_ground_state": ["The learned potential PET-OMat, first guess at the structure, which DFT may not use (24 atoms): 7 s on 4 vCPUs (Intel Xeon).", "r²SCAN single point, 5 runs (24 atoms): from 31 s (32 k-points, spin-polarised) to 68 s (128 k-points, spin-polarised, light settings) on 4 vCPUs (Intel Xeon), summing to 4.1 min.", "r²SCAN single point, 7 runs: from 31 s (24 atoms, 128 k-points, spin-polarised, light settings) to 7.0 min (48 atoms, 64 k-points, spin-polarised, light settings) on 16 vCPUs, summing to 13 min.", "r²SCAN relaxation (24 atoms, 128 k-points, 6 steps): 28 s on 16 vCPUs (Intel Xeon).", "r²SCAN single point with band energies (24 atoms, 256 k-points, bands at 44 k-points): 9 s on 16 vCPUs (AMD EPYC).", "Together these used 3.9 vCPU-hours."]}}